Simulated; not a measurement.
{"formula": "BaWF7", "space_group": "P2_1/c", "property": "band gap", "method": {"name": "HSE06, without phonons or spin–orbit coupling", "program": "dft", "known_error": "In our one test on a magnet of a 4d or 5d metal HSE06's gap was about 2 eV wider than the measured one, and in 44 magnetic insulators of 3d metals it missed by 0.7 eV on average."}, "notes": ["Those differ slightly, which adds to the error of any difference between the runs, and can by itself fail a check.", "The least direct gap is taken within one spin.", "Spin–orbit coupling, which is left out, may change this gap.", "An atomic sphere holds only a third to three quarters of a 4d or 5d ion's spin.", "Coordinates of k are in the reciprocal axes of the conventional cell.", "The remaining notes are on the crystal's structure and ground state.", "The gap in r²SCAN+U may be too narrow, but a U on Mo or W can also open a gap in a crystal that is really a metal.", "The magnetic orders were compared without spin–orbit coupling, which is strong on W, and can change which is lowest.", "r²SCAN+U can choose the wrong magnetic order, or give one to a crystal that really has none.", "A U can give moments to a compound with one d electron that really has none, as it does the metal SrVO₃, and VO₂, whose ions really pair."], "caution": "The crystal's structure or ground state is in some doubt; see the notes after the results.", "values": {"band_gap_eV": 2.2, "gap_type": "indirect, but nearly direct", "valence_top_at": "zone-boundary point k = (0.5, 0, 0)", "conduction_bottom_at": "Γ", "least_direct_gap_eV": 2.21, "least_direct_gap_at": "Γ", "band_gap_with_spin_orbit_eV": null, "sizes_of_the_largest_moments_within_atomic_spheres_μB": {"W": 0.43}}, "structure": {"cell": {"a": 5.453, "b": 9.917, "c": 10.248, "beta": 92.09}, "sites": [["Ba", "4e", 0.1938, 0.1718, 0.0079], ["W", "4e", 0.3316, 0.6034, 0.1854], ["F", "4e", 0.0535, 0.6953, 0.2434], ["F", "4e", 0.1084, 0.539, 0.6196], ["F", "4e", 0.179, 0.0566, 0.6248], ["F", "4e", 0.2686, 0.6976, 0.0225], ["F", "4e", 0.3802, 0.0328, 0.378], ["F", "4e", 0.3881, 0.541, 0.3627], ["F", "4e", 0.4679, 0.2447, 0.7612]], "relaxed_in": "r²SCAN+U (U = 3 eV on W)", "starting_structure": "a calculated one from the Materials Project"}, "ground_state": {"method": "r²SCAN+U", "program": "dft", "energy_above_hull_meV_per_atom": 89, "band_gap_eV": 2.19, "band_gap_with_spin_orbit_eV": 2.15, "magnetic_order": "ferromagnetic", "kind_of_order_is_decided_in_this_method": false}, "notes_on_the_results": {"notes": ["Both edges belong to the majority spin.", "HSE06 with spin–orbit coupling isn't set up here for magnets. The change that the coupling makes in r²SCAN+U would leave a gap of 2.16 eV, but what it does to this partly filled shell there needn't hold in HSE06.", "The remaining notes are on the crystal's structure and ground state.", "The crystal lies 89 meV per atom above another structure of this formula, one built by analogy with a form of SrTaF₇, in space group P2_1/m.", "The magnetic order is undecided, since the lowest states are too close to rank with confidence."]}, "run_times": {"this_property": ["HSE06 single point with band energies (36 atoms, 16 k-points, bands at 5 k-points, spin-polarised): 59 s on 32 vCPUs (AMD EPYC).", "PBEsol+U single point, 2 runs (36 atoms, 4 k-points, spin-polarised): 10 to 17 s each on 4 vCPUs.", "PBEsol+U search for the lowest filling of the orbitals (36 atoms, 4 k-points, spin-polarised, light settings): 5.8 min on 4 vCPUs (Intel Xeon Platinum 8259CL).", "HSE06 single point with band energies (36 atoms, 16 k-points, bands at 5 k-points, spin-polarised): 7.6 min on 32 vCPUs (AMD EPYC).", "Together these used 5.0 vCPU-hours."]}}